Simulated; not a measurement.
{"series": "The ions of Zr(SiH3)₄₋ₙClₙ, in the gas", "what_changes": "the number of SiH3 ligands that Cl replaces, n", "about": "These values are gathered from the members' own records, and the series may have further members that aren't given here. A pair of members is compared in the methods that have both. The methods disagree on it if two put it in opposite orders, each by more than any stated margin, and it's otherwise too close to tell if one is within that margin. Signs are counted likewise. A percentage is null where the mean size is within the margin. Agreement between methods doesn't show that they're right.", "quantities": [{"quantity": "the vertical ionisation energy, in eV", "methods_and_checks": ["Single points in PySCF, in a triple-zeta basis with diffuse functions (quadruple zeta for CCSD(T)), on ωB97X-D3(BJ) structures, with a shared spin–orbit shift and, unless the value is vertical, zero-point energy. A member may never have been made. The check that follows covers only the members that are marked as within it. On 24 measured vertical ionisation energies of transition metals' compounds (d⁰ and d¹⁰ halides and oxides, metallocenes and two carbonyls), ωB97M-V is off by a mean of 0.22 eV (2.3%), which passes the limit of 5% that was set beforehand, as do its trends."], "members": [{"member": "Zr(SiH3)4", "ωB97M-V": 8.96, "PBE0-D3(BJ)": 8.65, "r²SCAN-D4": 8.48, "B2GP-PLYP-D3(BJ)": 8.86, "CCSD(T)": 9.03}, {"member": "Zr(SiH3)Cl3", "ωB97M-V": 9.66, "PBE0-D3(BJ)": 9.46, "r²SCAN-D4": 9.34, "B2GP-PLYP-D3(BJ)": 9.51, "CCSD(T)": 9.61}, {"member": "ZrCl4", "note": "It's within the check.", "ωB97M-V": 11.99, "PBE0-D3(BJ)": 11.48, "r²SCAN-D4": 11.17, "B2GP-PLYP-D3(BJ)": 11.8, "CCSD(T)": 12.01}], "agreement": {"margin": 0.05, "all methods": {"on_each_member's_sign": {"agree": 3, "disagree": 0}, "on_each_pair's_order": {"agree": 3, "disagree": 0}}, "PBE0-D3(BJ) against ωB97M-V": {"on_each_member's_sign": {"agree": 3, "disagree": 0}, "on_each_pair's_order": {"agree": 3, "disagree": 0}, "mean_difference": -0.34, "mean_absolute_difference_as_percent_of_the_mean_size": 3.3, "mean_absolute_difference_in_changes_between_members_as_percent_of_their_mean_size": 10.2}, "r²SCAN-D4 against ωB97M-V": {"on_each_member's_sign": {"agree": 3, "disagree": 0}, "on_each_pair's_order": {"agree": 3, "disagree": 0}, "mean_difference": -0.54, "mean_absolute_difference_as_percent_of_the_mean_size": 5.3, "mean_absolute_difference_in_changes_between_members_as_percent_of_their_mean_size": 16.5}, "B2GP-PLYP-D3(BJ) against ωB97M-V": {"on_each_member's_sign": {"agree": 3, "disagree": 0}, "on_each_pair's_order": {"agree": 3, "disagree": 0}, "mean_difference": -0.147, "mean_absolute_difference_as_percent_of_the_mean_size": 1.4, "mean_absolute_difference_in_changes_between_members_as_percent_of_their_mean_size": 3.0}, "CCSD(T) against ωB97M-V": {"on_each_member's_sign": {"agree": 3, "disagree": 0}, "on_each_pair's_order": {"agree": 3, "disagree": 0}, "mean_difference": 0.0133, "mean_absolute_difference_as_percent_of_the_mean_size": 0.5, "mean_absolute_difference_in_changes_between_members_as_percent_of_their_mean_size": 4.0}}}, {"quantity": "the adiabatic ionisation energy, in eV", "methods_and_checks": ["Single points in PySCF, in a triple-zeta basis with diffuse functions (quadruple zeta for CCSD(T)), on ωB97X-D3(BJ) structures, with a shared spin–orbit shift and, unless the value is vertical, zero-point energy. A member may never have been made. Each ion has the lowest form that any start reached. Other isomers weren't searched for, and may lie lower. The check that follows covers only the members that are marked as within it. On 23 measured adiabatic ionisation energies of transition metals' compounds (small oxides, carbonyls, Cp compounds and three monofluorides), ωB97M-V is off by a mean of 0.22 eV (2.9%), which passes the limit of 5% that was set beforehand, as do its trends."], "members": [{"member": "Zr(SiH3)4", "note": "Zr(SiH3)4⁺ has 4 new Zr–H contacts at a bonding distance (1.95, 2.01, 2.12, 2.13 Å) and 1 new Si–Si contact at a bonding distance (2.31 Å). So this value isn't comparable with an intact ion's.", "ωB97M-V": 6.0, "PBE0-D3(BJ)": 5.84, "r²SCAN-D4": 5.99, "B2GP-PLYP-D3(BJ)": 6.02, "CCSD(T)": 6.13}, {"member": "Zr(SiH3)Cl3", "ωB97M-V": 8.95, "PBE0-D3(BJ)": 8.79, "r²SCAN-D4": 8.73, "B2GP-PLYP-D3(BJ)": 8.87, "CCSD(T)": 8.97}, {"member": "ZrCl4", "ωB97M-V": 11.3, "PBE0-D3(BJ)": 11.11, "r²SCAN-D4": 11.08, "B2GP-PLYP-D3(BJ)": 11.29, "CCSD(T)": 11.4}], "agreement": {"margin": 0.05, "all methods": {"on_each_member's_sign": {"agree": 3, "disagree": 0}, "on_each_pair's_order": {"agree": 3, "disagree": 0}}, "PBE0-D3(BJ) against ωB97M-V": {"on_each_member's_sign": {"agree": 3, "disagree": 0}, "on_each_pair's_order": {"agree": 3, "disagree": 0}, "mean_difference": -0.17, "mean_absolute_difference_as_percent_of_the_mean_size": 1.9, "mean_absolute_difference_in_changes_between_members_as_percent_of_their_mean_size": 0.6}, "r²SCAN-D4 against ωB97M-V": {"on_each_member's_sign": {"agree": 3, "disagree": 0}, "on_each_pair's_order": {"agree": 3, "disagree": 0}, "mean_difference": -0.15, "mean_absolute_difference_as_percent_of_the_mean_size": 1.7, "mean_absolute_difference_in_changes_between_members_as_percent_of_their_mean_size": 4.0}, "B2GP-PLYP-D3(BJ) against ωB97M-V": {"on_each_member's_sign": {"agree": 3, "disagree": 0}, "on_each_pair's_order": {"agree": 3, "disagree": 0}, "mean_difference": -0.0233, "mean_absolute_difference_as_percent_of_the_mean_size": 0.4, "mean_absolute_difference_in_changes_between_members_as_percent_of_their_mean_size": 1.9}, "CCSD(T) against ωB97M-V": {"on_each_member's_sign": {"agree": 3, "disagree": 0}, "on_each_pair's_order": {"agree": 3, "disagree": 0}, "mean_difference": 0.0833, "mean_absolute_difference_as_percent_of_the_mean_size": 1.0, "mean_absolute_difference_in_changes_between_members_as_percent_of_their_mean_size": 2.1}}}, {"quantity": "the adiabatic electron affinity, in eV", "methods_and_checks": ["Single points in PySCF, in a triple-zeta basis with diffuse functions (quadruple zeta for CCSD(T)), on ωB97X-D3(BJ) structures, with a shared spin–orbit shift and, unless the value is vertical, zero-point energy. A member may never have been made. Each ion has the lowest form that any start reached. Other isomers weren't searched for, and may lie lower. The check that follows covers only the members that are marked as within it. On 36 measured adiabatic electron affinities of transition metals' compounds (mostly oxides and carbonyls, with only two halides), ωB97M-V is off by a mean of 0.20 eV (9.8%), which passes the limit of 12% that was set beforehand, as do its trends."], "members": [{"member": "Zr(SiH3)4", "ωB97M-V": 2.63, "PBE0-D3(BJ)": 2.52, "r²SCAN-D4": 2.47, "B2GP-PLYP-D3(BJ)": 2.39, "CCSD(T)": 2.53}, {"member": "Zr(SiH3)Cl3", "ωB97M-V": 1.89, "PBE0-D3(BJ)": 1.8, "r²SCAN-D4": 1.76, "B2GP-PLYP-D3(BJ)": 1.7, "CCSD(T)": 1.77}, {"member": "ZrCl4", "ωB97M-V": 1.69, "PBE0-D3(BJ)": 1.58, "r²SCAN-D4": 1.51, "B2GP-PLYP-D3(BJ)": 1.53, "CCSD(T)": 1.57}], "agreement": {"margin": 0.05, "all methods": {"on_each_member's_sign": {"agree": 3, "disagree": 0}, "on_each_pair's_order": {"agree": 3, "disagree": 0}}, "PBE0-D3(BJ) against ωB97M-V": {"on_each_member's_sign": {"agree": 3, "disagree": 0}, "on_each_pair's_order": {"agree": 3, "disagree": 0}, "mean_difference": -0.103, "mean_absolute_difference_as_percent_of_the_mean_size": 5.0, "mean_absolute_difference_in_changes_between_members_as_percent_of_their_mean_size": 2.1}, "r²SCAN-D4 against ωB97M-V": {"on_each_member's_sign": {"agree": 3, "disagree": 0}, "on_each_pair's_order": {"agree": 3, "disagree": 0}, "mean_difference": -0.157, "mean_absolute_difference_as_percent_of_the_mean_size": 7.6, "mean_absolute_difference_in_changes_between_members_as_percent_of_their_mean_size": 5.3}, "B2GP-PLYP-D3(BJ) against ωB97M-V": {"on_each_member's_sign": {"agree": 3, "disagree": 0}, "on_each_pair's_order": {"agree": 3, "disagree": 0}, "mean_difference": -0.197, "mean_absolute_difference_as_percent_of_the_mean_size": 9.5, "mean_absolute_difference_in_changes_between_members_as_percent_of_their_mean_size": 8.5}, "CCSD(T) against ωB97M-V": {"on_each_member's_sign": {"agree": 3, "disagree": 0}, "on_each_pair's_order": {"agree": 3, "disagree": 0}, "mean_difference": -0.113, "mean_absolute_difference_as_percent_of_the_mean_size": 5.5, "mean_absolute_difference_in_changes_between_members_as_percent_of_their_mean_size": 2.1}}}, {"quantity": "the peak of the total cross section for ionisation by electrons, in Å²", "methods_and_checks": ["The binary-encounter-Bethe (BEB) model, on PySCF's Hartree–Fock orbitals with its threshold moved to DFT's ionisation energy, or on G₀W₀'s levels from ωB97X-D3(BJ). Both have core potentials beyond Ne. On 1 measured peak cross section of a transition metal's compound, BEB on Hartree–Fock's levels is off by 0.30 Å² (2.0%), but that is too few to judge."], "members": [{"member": "Zr(SiH3)4", "BEB on Hartree–Fock's levels": 23.6, "BEB on G₀W₀'s levels": 25.3}, {"member": "Zr(SiH3)Cl3", "BEB on Hartree–Fock's levels": 16.9, "BEB on G₀W₀'s levels": 19.1}, {"member": "ZrCl4", "BEB on Hartree–Fock's levels": 15.4, "BEB on G₀W₀'s levels": 17.3}], "agreement": {"BEB on G₀W₀'s levels against BEB on Hartree–Fock's levels": {"on_each_member's_sign": {"agree": 3, "disagree": 0}, "on_each_pair's_order": {"agree": 3, "disagree": 0}, "mean_difference": 1.93, "mean_absolute_difference_as_percent_of_the_mean_size": 10.4, "mean_absolute_difference_in_changes_between_members_as_percent_of_their_mean_size": 6.1}}}, {"quantity": "the mean static electronic polarisability, in Å³", "methods_and_checks": ["ωB97M-V without its VV10 term, in PySCF, with all electrons in x2c-TZVPPall and diffuse functions. The polarisability is the electronic part alone, from the dipole in small static fields. The check that follows covers only the members that are marked as within it. On 16 measured polarisabilities (of hydrides, halides, three metallocenes and OsO4), ωB97M-V is off by a mean of 0.31 Å³ (3.6%), which passes the limit of 6% that was set beforehand, as do its trends."], "members": [{"member": "Zr(SiH3)4", "ωB97M-V": 28.3}, {"member": "Zr(SiH3)Cl3", "ωB97M-V": 17.6}, {"member": "ZrCl4", "ωB97M-V": 14.3}]}]}